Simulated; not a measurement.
{"material": "amorphous SiO₂/largely crystalline HfO₂ with an oxide layer of 50% P and 50% Zr", "family": "dipole layers between amorphous silica and largely crystalline hafnia", "design": {"dopant": "Zr", "codopant": "P", "share": 50}, "added_cations_1e14_per_cm2": {"P": 3.63, "Zr": 3.63}, "method": "Learned potentials made this structure. NEP89 quenched the two films, and PET-MAD relaxed them, and then, with every mass set to 25 u, melted the middle of the stack at 5000 K, held it at 3200 K for 4.5 ps, cooled it to 1400 K in 9 ps and then to 100 K, and relaxed it. r²SCAN at 500 eV (PAW, Γ point, dipole correction) then relaxed it for up to 12 steps, towards 0.12 eV/Å. Atoms tagged 0 stayed where the potentials put them, and those tagged 2 moved as one body. The undoped stacks' and crystalline oxides' values were calculated beforehand in the DFT code, with the same PAW files. A threshold shift is the vacuum step of a blank, which is the same stack with a layer of HfO₂, less this stack's. In trials with P alone, no chain of bonds joined the silica to the hafnia in 3 of 16 cells. The shift of such a cell is that of two separate faces with the oxide between them, and not of a bonded gate stack.", "check_against_measurements": "This method missed its check: for six elements, differences between mean shifts were 0.32 V off, where 0.25 was allowed and predicting no change gives 0.44. That supports a large change's direction, and not its size. The other quantities are unchecked. No measured shift was compared for P. No measured shift was compared for Zr.", "limits": "There is no silicon channel, gate metal or fixed charge, and the layer was put at the interface by hand. The potentials have no explicit long-range electrostatics. PET-MAD's energies favour large dipoles more than r²SCAN's do, so it probably exaggerates differences between layers. The slab's free faces can set its gap. The melt's height is fixed by an assumed volume for each oxide, which the added thickness mostly repeats.", "note": "This is one small glass. Its step scatters from glass to glass by 0.6 to 1.2 V, depending on the layer, so only the mean of many is a prediction. A state's shares are as the DFT code divides it among the atoms, and another division would give other shares.", "zero_of_the_shifts": "The blank only adds HfO₂ to HfO₂, which should shift nothing, yet its vacuum step lies 0.26 ± 0.05 V from that of the stack with no layer, for an unknown cause. So the zero of these shifts is unsure by about that much, and those from the blank were mostly more negative than the measured ones.", "threshold_shift_of_all_cells_V": {"mean": -0.347, "standard_error": 0.082, "cells": 127, "mean_from_the_stack_with_no_layer": -0.082}, "r2SCAN": {"vacuum_step_hafnia_less_silica_eV": -1.118, "slab_gap_eV": 4.074, "highest_filled_state_shares": {"O": 0.95, "Si": 0.0, "Hf": 0.01, "P": 0.04, "Zr": 0.0}, "lowest_empty_state_shares": {"O": 0.3, "Si": 0.01, "Hf": 0.05, "P": 0.01, "Zr": 0.62}, "threshold_shift_V": -0.5, "largest_force_left_eV_per_angstrom": 0.08, "dopants": {"P": {"effective_coordination_number": 3.85, "oxygen_bond_angstrom": 1.538, "share_of_its_oxygens_on_Si": 0.25, "share_of_its_oxygens_on_Hf": 0.31}, "Zr": {"effective_coordination_number": 4.79, "oxygen_bond_angstrom": 2.06, "share_of_its_oxygens_on_Si": 0.28, "share_of_its_oxygens_on_Hf": 0.5}}, "Si_O_Si_bridges": 43, "oxygens_on_one_Si": 10, "O_O_bonds": 0}, "structure_from_the_learned_potentials": {"cell_angstrom": [10.5, 10.5, 30.0], "elements": "O O O O O O Si Si O Si Si O Si Si O O O Si O O O O O Si O Si O O O O O O Si O O Si Si Si O Si O O O O Si O O O Si O O Si Si Si O Si O O O Si O Si O O O Si O O O Si O O O Hf O Hf O O Hf O O O O O Hf Hf O O O O O O Hf O Hf O O O O Hf O O O O O O Hf Hf Hf Hf O O Hf O O O Hf Hf O O O Hf O O O Hf Hf Hf O Hf O O O Hf Hf O O Hf O O O O O Hf O O O P O P Zr O O O O O O Zr P O O O O O Zr P O O Zr O", "tags": "01001011010111000000111110000110010111011001010100001110001000111111111121122112221212221211211211112221111212112222212221212222212112111211211111111111111111111111111111", "positions_angstrom": [[6.141, 8.973, 7.491], [10.001, 4.652, 11.433], [9.391, 1.949, 9.251], [10.166, 5.298, 6.445], [0.849, 7.661, 9.99], [6.963, 2.756, 8.603], [8.333, 3.191, 9.314], [1.61, 9.956, 13.194], [1.742, 6.793, 5.673], [4.459, 8.58, 10.598], [8.683, 5.002, 7.051], [8.751, 0.333, 11.362], [8.756, 3.854, 12.038], [2.807, 8.674, 15.565], [5.403, 3.307, 6.645], [3.148, 7.397, 7.849], [1.824, 9.548, 8.174], [3.17, 6.574, 6.445], [3.683, 3.306, 8.623], [4.172, 9.455, 9.24], [5.25, 9.127, 11.962], [9.229, 2.51, 12.738], [7.795, 4.639, 13.119], [3.554, 3.555, 10.305], [5.333, 7.405, 9.99], [0.199, 6.823, 6.195], [8.494, 9.266, 6.767], [4.538, 7.1, 5.716], [6.724, 8.22, 5.195], [4.065, 2.42, 11.363], [1.188, 3.638, 13.081], [7.877, 6.436, 6.829], [0.592, 8.653, 8.761], [1.99, 3.949, 10.595], [10.077, 9.801, 9.244], [9.02, 0.403, 9.751], [1.566, 7.603, 11.419], [4.45, 9.454, 13.365], [7.638, 0.006, 9.005], [7.07, 6.033, 12.598], [3.149, 10.195, 12.712], [3.407, 5.007, 6.696], [8.854, 4.558, 8.624], [1.413, 6.147, 12.042], [5.357, 8.448, 6.134], [5.076, 0.106, 14.328], [4.016, 9.436, 6.476], [2.97, 2.096, 14.185], [8.147, 7.855, 5.985], [7.968, 3.675, 6.365], [6.979, 1.038, 6.658], [7.304, 10.127, 7.478], [1.422, 2.22, 13.791], [5.516, 5.831, 10.068], [6.747, 1.527, 12.764], [4.506, 4.257, 7.612], [0.11, 7.644, 7.597], [5.345, 5.358, 8.525], [8.124, 7.116, 13.241], [3.329, 9.028, 7.924], [9.567, 7.525, 5.217], [6.842, 2.643, 6.993], [7.823, 3.421, 10.813], [9.972, 6.531, 14.974], [3.119, 7.93, 11.197], [8.302, 1.168, 12.684], [4.424, 4.882, 10.782], [1.635, 9.493, 14.753], [6.897, 5.862, 11.006], [1.097, 4.595, 11.789], [0.923, 8.77, 12.347], [0.953, 0.902, 12.925], [10.32, 3.612, 24.803], [3.345, 9.366, 18.848], [10.187, 7.677, 20.685], [10.319, 10.302, 23.277], [5.069, 9.184, 22.99], [6.675, 5.2, 21.176], [5.015, 6.71, 20.742], [5.068, 6.462, 22.791], [5.07, 3.932, 22.981], [6.817, 3.612, 24.8], [4.627, 3.022, 19.57], [8.569, 9.187, 22.984], [5.191, 1.266, 20.633], [6.819, 5.05, 23.271], [10.321, 6.418, 24.742], [10.317, 1.168, 24.754], [5.697, 2.241, 15.543], [1.568, 9.182, 22.986], [10.397, 5.082, 21.122], [3.318, 5.656, 21.154], [1.568, 7.71, 24.374], [3.331, 0.482, 21.017], [5.065, 0.608, 16.533], [8.57, 3.937, 22.988], [5.476, 5.781, 19.013], [2.444, 7.88, 19.612], [3.438, 9.754, 16.652], [6.463, 9.104, 19.158], [5.076, 1.211, 22.793], [8.569, 6.464, 22.788], [3.316, 8.858, 24.805], [6.737, 10.463, 21.096], [4.742, 8.64, 20.306], [10.163, 7.969, 17.417], [6.673, 4.138, 19.413], [1.569, 2.463, 24.379], [8.663, 6.519, 20.717], [5.068, 7.711, 24.377], [1.055, 5.788, 18.871], [7.058, 2.334, 20.228], [10.321, 5.048, 23.271], [3.319, 6.415, 24.746], [1.573, 6.459, 22.788], [10.317, 8.859, 24.801], [3.319, 10.296, 23.276], [8.715, 9.289, 17.132], [6.818, 6.418, 24.745], [6.819, 8.86, 24.803], [8.57, 1.217, 22.793], [1.395, 1.132, 20.437], [1.571, 3.93, 22.984], [4.956, 8.122, 17.854], [3.32, 3.609, 24.802], [3.32, 5.048, 23.272], [8.568, 7.714, 24.373], [5.07, 2.464, 24.375], [3.321, 1.167, 24.746], [8.623, 0.912, 20.55], [1.565, 1.21, 22.796], [7.042, 7.683, 20.534], [8.552, 4.942, 19.318], [6.819, 10.302, 23.278], [10.454, 4.116, 19.057], [10.334, 0.046, 21.198], [2.082, 2.868, 19.316], [8.569, 2.464, 24.38], [5.086, 0.23, 18.877], [6.715, 4.298, 17.364], [6.823, 1.17, 24.754], [10.059, 2.224, 19.857], [2.3, 7.346, 16.279], [1.413, 6.628, 20.66], [3.7, 1.917, 17.536], [10.334, 4.486, 17.159], [7.55, 6.098, 15.5], [4.633, 5.364, 14.084], [7.479, 7.727, 17.892], [8.56, 7.045, 14.79], [6.836, 3.833, 15.475], [3.217, 5.491, 13.811], [5.309, 3.968, 13.733], [3.965, 8.312, 14.419], [8.897, 0.566, 14.134], [1.707, 10.494, 18.956], [6.715, 10.156, 16.992], [5.96, 6.565, 17.216], [9.445, 1.481, 15.3], [5.603, 6.326, 13.248], [8.363, 10.083, 19.071], [8.496, 2.662, 15.492], [8.355, 8.467, 15.28], [5.107, 5.508, 15.558], [0.616, 6.376, 16.873], [3.42, 3.118, 18.456], [9.536, 0.576, 16.504], [0.356, 2.076, 15.059], [4.778, 2.009, 13.238], [3.381, 4.432, 17.798]]}, "structure_after_r2SCAN": {"cell_angstrom": [10.5, 10.5, 30.0], "elements": "O O O O O O Si Si O Si Si O Si Si O O O Si O O O O O Si O Si O O O O O O Si O O Si Si Si O Si O O O O Si O O O Si O O Si Si Si O Si O O O Si O Si O O O Si O O O Si O O O Hf O Hf O O Hf O O O O O Hf Hf O O O O O O Hf O Hf O O O O Hf O O O O O O Hf Hf Hf Hf O O Hf O O O Hf Hf O O O Hf O O O Hf Hf Hf O Hf O O O Hf Hf O O Hf O O O O O Hf O O O P O P Zr O O O O O O Zr P O O O O O Zr P O O Zr O", "tags": "01001011010111000000111110000110010111011001010100001110001000111111111121122112221212221211211211112221111212112222212221212222212112111211211111111111111111111111111111", "positions_angstrom": [[6.141, 8.973, 7.491], [10.053, 4.654, 11.369], [9.391, 1.949, 9.251], [10.166, 5.298, 6.445], [0.898, 7.638, 9.95], [6.963, 2.756, 8.603], [8.338, 3.188, 9.305], [1.659, 10.077, 13.05], [1.742, 6.793, 5.673], [4.484, 8.565, 10.567], [8.683, 5.002, 7.051], [8.788, 0.326, 11.349], [8.82, 3.858, 11.988], [2.813, 8.728, 15.395], [5.403, 3.307, 6.645], [3.148, 7.397, 7.849], [1.824, 9.548, 8.174], [3.17, 6.574, 6.445], [3.683, 3.306, 8.623], [4.172, 9.455, 9.24], [5.304, 9.164, 11.872], [9.292, 2.526, 12.699], [7.867, 4.674, 13.054], [3.585, 3.577, 10.299], [5.365, 7.397, 9.968], [0.199, 6.823, 6.195], [8.494, 9.266, 6.767], [4.538, 7.1, 5.716], [6.724, 8.22, 5.195], [4.084, 2.397, 11.295], [1.202, 3.752, 13.122], [7.877, 6.436, 6.829], [0.592, 8.653, 8.761], [2.052, 4.047, 10.634], [10.077, 9.801, 9.244], [9.025, 0.403, 9.743], [1.587, 7.655, 11.392], [4.479, 9.488, 13.244], [7.638, 0.006, 9.005], [7.16, 6.059, 12.467], [3.211, 10.275, 12.579], [3.407, 5.007, 6.696], [8.854, 4.558, 8.624], [1.339, 6.249, 12.085], [5.357, 8.448, 6.134], [5.11, 0.117, 14.218], [4.016, 9.436, 6.476], [3.039, 2.162, 14.119], [8.147, 7.855, 5.985], [7.968, 3.675, 6.365], [6.979, 1.038, 6.658], [7.304, 10.127, 7.478], [1.488, 2.304, 13.745], [5.563, 5.827, 10.047], [6.822, 1.554, 12.747], [4.506, 4.257, 7.612], [0.11, 7.644, 7.597], [5.345, 5.358, 8.525], [8.215, 7.163, 13.041], [3.329, 9.028, 7.924], [9.567, 7.525, 5.217], [6.842, 2.643, 6.993], [7.845, 3.41, 10.805], [10.025, 6.53, 14.752], [3.161, 7.903, 11.198], [8.37, 1.18, 12.661], [4.504, 4.866, 10.782], [1.663, 9.587, 14.598], [6.998, 5.854, 10.882], [1.132, 4.682, 11.808], [0.955, 8.914, 12.192], [1.041, 1.039, 12.794], [10.288, 3.658, 24.52], [3.34, 9.391, 18.634], [10.168, 7.683, 20.376], [10.287, 10.348, 22.995], [5.037, 9.23, 22.708], [6.636, 5.222, 20.898], [4.964, 6.736, 20.452], [5.036, 6.508, 22.508], [5.038, 3.978, 22.698], [6.785, 3.659, 24.518], [4.592, 3.061, 19.3], [8.537, 9.234, 22.702], [5.168, 1.31, 20.359], [6.787, 5.097, 22.989], [10.289, 6.464, 24.46], [10.285, 1.215, 24.472], [5.738, 2.275, 15.37], [1.536, 9.228, 22.703], [10.368, 5.104, 20.852], [3.289, 5.66, 20.888], [1.536, 7.756, 24.092], [3.306, 0.485, 20.718], [5.106, 0.632, 16.37], [8.538, 3.983, 22.706], [5.45, 5.798, 18.734], [2.482, 7.845, 19.336], [3.463, 9.79, 16.469], [6.47, 9.138, 18.93], [5.045, 1.257, 22.511], [8.537, 6.511, 22.506], [3.284, 8.904, 24.522], [6.708, 10.506, 20.826], [4.736, 8.683, 20.066], [10.183, 7.907, 17.196], [6.649, 4.164, 19.15], [1.537, 2.509, 24.097], [8.639, 6.54, 20.433], [5.036, 7.758, 24.095], [1.072, 5.758, 18.613], [7.028, 2.349, 19.922], [10.289, 5.095, 22.989], [3.288, 6.462, 24.464], [1.541, 6.506, 22.506], [10.285, 8.906, 24.519], [3.287, 10.343, 22.994], [8.779, 9.273, 16.963], [6.786, 6.465, 24.463], [6.787, 8.907, 24.521], [8.538, 1.263, 22.511], [1.365, 1.143, 20.147], [1.539, 3.976, 22.702], [4.984, 8.155, 17.618], [3.288, 3.656, 24.519], [3.288, 5.094, 22.989], [8.536, 7.761, 24.091], [5.038, 2.511, 24.093], [3.29, 1.214, 24.463], [8.603, 0.948, 20.292], [1.533, 1.256, 22.514], [7.008, 7.692, 20.279], [8.53, 4.955, 19.063], [6.787, 10.349, 22.996], [10.424, 4.117, 18.799], [10.308, 0.083, 20.929], [2.052, 2.877, 19.048], [8.537, 2.51, 24.098], [5.088, 0.274, 18.613], [6.754, 4.338, 17.119], [6.791, 1.216, 24.471], [10.029, 2.226, 19.564], [2.315, 7.392, 16.087], [1.394, 6.638, 20.379], [3.68, 1.947, 17.28], [10.315, 4.472, 16.907], [7.587, 6.182, 15.293], [4.702, 5.383, 13.876], [7.514, 7.746, 17.681], [8.634, 7.093, 14.595], [6.9, 3.844, 15.255], [3.298, 5.512, 13.554], [5.385, 3.996, 13.525], [3.957, 8.337, 14.252], [9.012, 0.563, 14.075], [1.663, 10.475, 18.696], [6.764, 10.168, 16.787], [5.997, 6.612, 16.975], [9.526, 1.492, 15.245], [5.685, 6.37, 13.082], [8.377, 10.077, 18.86], [8.548, 2.651, 15.4], [8.46, 8.524, 15.066], [5.137, 5.516, 15.353], [0.666, 6.337, 16.638], [3.382, 3.15, 18.184], [9.617, 0.597, 16.453], [0.438, 2.082, 15.01], [4.825, 2.016, 13.15], [3.317, 4.456, 17.515]]}, "run_times": ["melt and quench of 2 cells with the learned potential PET-MAD, 64 runs (170 atoms): 2,089 to 5,265 s each on 4 vCPUs (AMD EPYC, Intel Xeon).", "r²SCAN relaxation, 128 runs (170 atoms): 126 to 1,198 s each on 16 vCPUs (AMD EPYC, Intel Xeon).", "HSE06 single point, 4 runs (170 atoms): 763 to 935 s each on 16 vCPUs (Intel Xeon)."]}